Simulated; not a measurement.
{"formula": "CeCoOs", "space_group": "Imma", "property": "electric field gradients and quadrupole couplings", "method": {"name": "r²SCAN", "program": "dft", "known_error": "These runs use the DFT code's usual PAW data, as the ground state did."}, "notes": ["The gradients are for atoms at rest. Vzz is the tensor's principal value of largest size. A coupling is the size of eQVzz/h, for the isotope's tabulated quadrupole moment Q (Stone, IAEA, INDC(NDS)-0833, 2021).", "Spin–orbit coupling is left out, which can move the gradients at and beside Ce and Os. In our tests it moved some heavy elements' by next to nothing, and Bi's in Bi₂Se₃ by over half.", "We haven't compared a gradient at Os with measurement, so the known error doesn't cover it.", "The gradients are those of the magnetic state, whose order, uneven filling of the orbitals or slight distortion can give a site a gradient or an asymmetry that the structure's symmetry forbids. Where it makes a site's atoms differ, the largest is given. An NQR line leaves out the hyperfine field of that order, which would split it.", "The remaining notes are on the crystal's structure and ground state.", "r²SCAN leaves the 4f electron of trivalent Ce at the Fermi level, which can make an insulator a metal. A partly filled 4f shell has several states in r²SCAN, and a calculation can end in one that is up to 0.1 eV per atom above the lowest. r²SCAN puts the magnetic metals Cr, Fe and Co too low in energy beside many of their compounds, so one that has been made can seem unstable, most of all where that element is among its competing phases.", "r²SCAN can give a metal moments that are too large, or that the real one lacks, and can choose the wrong order."], "caution": "Some of these results are doubtful; see the notes after them.", "structure": {"cell": {"a": 5.167, "b": 5.158, "c": 7.611}, "sites": [["Ce", "4e", 0, 0.25, 0.621], ["Co", "4a", 0, 0, 0], ["Os", "4c", 0.25, 0.25, 0.25]], "relaxed_in": "r²SCAN", "starting_structure": "a calculated one from the Alexandria database"}, "values": {"sites": {"Ce": {"Vzz_1e21_V_per_m2": null}, "Co": {"Vzz_1e21_V_per_m2": -4.37, "asymmetry": 0.51, "isotope": "59Co", "quadrupole_coupling_size_MHz": 44.3, "highest_NQR_line_MHz": 9.24}, "Os": {"Vzz_1e21_V_per_m2": -23.9, "asymmetry": 0.4, "Vzz_axis": "at 30° to its shortest bond (to Os)", "isotope": "189Os", "quadrupole_coupling_size_MHz": 498, "highest_NQR_line_MHz": 256}}}, "ground_state": {"method": "r²SCAN", "program": "dft", "energy_above_hull_meV_per_atom": 18, "magnetic_order": "ferrimagnetic"}, "notes_on_the_results": {"notes": ["In 10²¹ V/m², Vzz comes out as +1.46 (asymmetry 0.14) at Ce. That isn't given as a value, since the f shell may be partly filled, and this calculation can't be relied on for which of its orbitals are filled.", "By Löwdin's projections in the DFT code, Os's d orbitals hold 7.00 electrons, and dxy + dx²−y² − (dxz + dyz)/2 − dz² is +0.21, with z along the axis of Vzz. These counts move charge from anions to cations, so they compare only between sites with like neighbours, and to about 0.03 electron. A positive imbalance makes Vzz more positive, but uneven p orbitals, which aren't counted, often outweigh it.", "At Co, a coarser mesh of k-points may change the gradient by up to a quarter, or by 0.04 × 10²¹ V/m² where it is small."]}, "run_times": {"this_property": ["r²SCAN single point with electric field gradients (6 atoms, 16×16×16 k-mesh, spin-polarised): 71 s on 16 vCPUs (Intel Xeon).", "r²SCAN single point with electric field gradients on a coarser k-mesh as a check (6 atoms, 1,944 k-points, spin-polarised): 2.4 min on 4 vCPUs (Intel Xeon).", "r²SCAN single point (6 atoms, 10×10×10 k-mesh, spin-polarised): 60 s on 16 vCPUs (Intel Xeon).", "Together these used 44 vCPU-minutes."]}}